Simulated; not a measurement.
{"formula": "NaHg2OsO4", "space_group": "I-4m2", "property": "effective masses", "method": {"name": "r²SCAN+rVV10 without spin–orbit coupling or phonons, as the bare bands' conductivity masses, averaged over each edge's carriers at 300 K", "program": "The DFT code and BoltzTraP2 26.3.1", "known_error": "We have no test on magnets or on bands as narrow as its holes', whose masses depend strongly on the functional, and whose real carriers often hop as small polarons."}, "notes": ["A carrier's mass is the harmonic mean over directions.", "The distance to the next band is the least at one k-point, among the states within 0.1 eV of the edge.", "Spin–orbit coupling on its heavy atoms can change the masses markedly.", "The moments are held in their order, which a real crystal may have lost at 300 K. Another order, even of nearly the same energy, can halve or double a heavy mass.", "Values are capped at 50 mₑ. A heavier mass is only rough, and the interpolation's noise can make it far too light.", "The remaining notes are on the crystal's structure and ground state.", "Without a U, the gap in r²SCAN+rVV10 of a compound with moments on an open d shell can be several times too narrow.", "The magnetic orders were compared without spin–orbit coupling, which is strong on Os, and can change which is lowest.", "r²SCAN+rVV10 can choose the wrong magnetic order, or give one to a crystal that really has none."], "caution": "Some of these results are doubtful; see the notes after them.", "values": {"electron_mass_mₑ": 2.4, "electron_masses_by_direction_mₑ": {"in the ab plane": "over 50", "along c": 0.83}, "electron_density_of_states_mass_mₑ": 7.9, "effective_density_of_conduction_states_at_300_K_per_cm3": 5.6e+20, "distance_to_the_next_conduction_band_of_its_spin_eV": 0.32, "hole_mass_mₑ": 17, "hole_masses_by_direction_mₑ": {"in the ab plane": 12, "along c": "over 50"}, "hole_density_of_states_mass_mₑ": 11, "effective_density_of_valence_states_at_300_K_per_cm3": 9.5e+20, "distance_to_the_next_valence_band_of_its_spin_eV": 0.96}, "structure": {"cell": {"a": 6.73, "c": 7.916}, "sites": [["Na", "2a", 0, 0, 0], ["Hg", "2b", 0, 0, 0.5], ["Hg", "2c", 0, 0.5, 0.25], ["Os", "2d", 0, 0.5, 0.75], ["O", "8i", 0.296, 0, 0.1153]], "relaxed_in": "r²SCAN+rVV10", "starting_structure": "a calculated one from the Alexandria database"}, "ground_state": {"method": "r²SCAN+rVV10", "program": "dft", "energy_above_hull_meV_per_atom": 168, "magnetic_order": "antiferromagnetic"}, "notes_on_the_results": {"notes": ["Electrons: 75 mₑ in the ab plane and 0.83 along c, with a harmonic mean of 2.43. Their density-of-states mass, with all bands and valleys, is 7.91 mₑ. At the edge's own wavevector, the next band of its spin lies 0.33 eV higher. Among the states within 0.1 eV of the edge, that vertical distance falls to about 0.32 eV.", "Holes: 11.8 mₑ in the ab plane and 160 along c, with a harmonic mean of 17.0. Their density-of-states mass, with all bands and valleys, is 11.2 mₑ. At the edge's own wavevector, the next band of its spin lies 2.20 eV lower. Among the states within 0.1 eV of the edge, that vertical distance falls to about 0.96 eV.", "The gap of these bands, 0.22 eV, is well under HSE06's, 1.44, but HSE06 can overstate the gaps of such compounds, so either may be the nearer.", "The real crystal may be a metal, without these band edges.", "The magnetic cell is twice as large as the crystal's primitive cell. That folds the bands, so the next band can be the same one, brought from another wavevector."]}, "run_times": {"this_property": ["r²SCAN+rVV10 single point with band energies, 6 runs (16 atoms, 256 k-points, spin-polarised): from 19 s (bands at 1 k-point) to 2.7 min (bands at 320 k-points) on 16 vCPUs (Intel Xeon), summing to 7.6 min.", "BoltzTraP2, band interpolation and Boltzmann transport (16 atoms, 6 bands, 307 irreducible k-points): 2 s on 4 vCPUs (AMD EPYC).", "Together these used 2.0 vCPU-hours."]}}